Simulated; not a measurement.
{"material": "amorphous SiO₂/largely crystalline HfO₂ with an oxide layer of 50% Ba and 50% Mg", "family": "dipole layers between amorphous silica and largely crystalline hafnia", "design": {"dopant": "Ba", "codopant": "Mg", "share": 50}, "added_cations_1e14_per_cm2": {"Ba": 3.63, "Mg": 3.63}, "method": "Learned potentials made this structure. NEP89 quenched the two films, and PET-MAD relaxed them, and then, with every mass set to 25 u, melted the middle of the stack at 5000 K, held it at 3200 K for 4.5 ps, cooled it to 1400 K in 9 ps and then to 100 K, and relaxed it. r²SCAN at 500 eV (PAW, Γ point, dipole correction) then relaxed it for up to 12 steps, towards 0.12 eV/Å. Atoms tagged 0 stayed where the potentials put them, and those tagged 2 moved as one body. The undoped stacks' and crystalline oxides' values were calculated beforehand in the DFT code, with the same PAW files. A threshold shift is the vacuum step of a blank, which is the same stack with a layer of HfO₂, less this stack's.", "check_against_measurements": "This method missed its check: for six elements, differences between mean shifts were 0.32 V off, where 0.25 was allowed and predicting no change gives 0.44. That supports a large change's direction, and not its size. The other quantities are unchecked. No measured shift was compared for Ba.", "limits": "There is no silicon channel, gate metal or fixed charge, and the layer was put at the interface by hand. The potentials have no explicit long-range electrostatics. PET-MAD's energies favour large dipoles more than r²SCAN's do, so it probably exaggerates differences between layers. The slab's free faces can set its gap. The melt's height is fixed by an assumed volume for each oxide, which the added thickness mostly repeats.", "note": "This is one small glass. Its step scatters from glass to glass by 0.6 to 1.2 V, depending on the layer, so only the mean of many is a prediction. A state's shares are as the DFT code divides it among the atoms, and another division would give other shares.", "zero_of_the_shifts": "The blank only adds HfO₂ to HfO₂, which should shift nothing, yet its vacuum step lies 0.26 ± 0.05 V from that of the stack with no layer, for an unknown cause. So the zero of these shifts is unsure by about that much, and those from the blank were mostly more negative than the measured ones.", "threshold_shift_of_all_cells_V": {"mean": -0.983, "standard_error": 0.074, "cells": 128, "mean_from_the_stack_with_no_layer": -0.718}, "r2SCAN": {"vacuum_step_hafnia_less_silica_eV": -0.59, "slab_gap_eV": 4.297, "highest_filled_state_shares": {"O": 0.95, "Si": 0.0, "Hf": 0.05, "Mg": 0.0, "Ba": 0.0}, "lowest_empty_state_shares": {"O": 0.55, "Si": 0.08, "Hf": 0.27, "Mg": 0.04, "Ba": 0.07}, "threshold_shift_V": -0.426, "largest_force_left_eV_per_angstrom": 2.039, "dopants": {"Ba": {"effective_coordination_number": 5.85, "oxygen_bond_angstrom": 2.645, "share_of_its_oxygens_on_Si": 0.3, "share_of_its_oxygens_on_Hf": 0.83}, "Mg": {"effective_coordination_number": 4.21, "oxygen_bond_angstrom": 2.077, "share_of_its_oxygens_on_Si": 0.46, "share_of_its_oxygens_on_Hf": 0.69}}, "Si_O_Si_bridges": 44, "oxygens_on_one_Si": 8, "O_O_bonds": 0}, "structure_from_the_learned_potentials": {"cell_angstrom": [10.5, 10.5, 29.0], "elements": "O Si O O O Si Si Si Si O O Si O O O O Si O O O O O O Si O Si O O O O O Si O O O O Si O O Si O O Si O Si Si O O O Si Si Si Si O Si Si O Si O O O Si Si O O O O O O O O O O Hf O O O Hf Hf Hf O O O Hf O O O O Hf Hf Hf Hf O Hf Hf O O O O O Hf Hf O O O Hf Hf Hf O O O O O O O Hf O O O O O O O Hf O O Hf Hf Hf O O Hf O O O O Hf O O O O O O Hf O Mg O Mg O Ba O Mg Ba O O Ba O O Mg Ba", "tags": "1001110111111100000110001101011101111010101110000101000111010000011100012222111221212111111121221122212122212222111211122112121221112211221122121111111111111111", "positions_angstrom": [[5.306, 9.35, 12.445], [4.524, 10.298, 5.957], [1.972, 4.996, 6.503], [3.529, 0.084, 10.0], [3.986, 4.57, 11.09], [0.479, 4.357, 12.002], [3.104, 3.962, 7.074], [8.108, 6.728, 11.366], [5.712, 8.342, 11.199], [1.037, 8.47, 10.382], [8.233, 6.621, 12.948], [0.997, 9.286, 11.777], [2.68, 2.422, 10.089], [7.357, 2.98, 10.464], [4.598, 0.019, 7.595], [3.506, 0.895, 5.294], [0.924, 6.164, 6.968], [7.426, 4.479, 6.35], [9.435, 8.549, 8.667], [9.416, 4.191, 11.578], [7.313, 8.137, 11.074], [1.912, 10.171, 6.899], [0.801, 6.593, 8.538], [9.848, 1.529, 6.302], [1.393, 8.268, 13.05], [8.29, 3.042, 11.778], [3.828, 8.836, 5.733], [9.296, 1.727, 11.938], [4.62, 3.964, 6.406], [0.842, 3.261, 13.131], [3.685, 1.726, 12.376], [10.451, 7.583, 9.508], [3.237, 8.404, 8.252], [7.49, 0.072, 12.392], [5.169, 4.803, 13.419], [3.118, 6.241, 13.053], [2.962, 1.146, 11.064], [7.57, 10.186, 7.55], [5.744, 1.003, 14.235], [2.565, 8.672, 6.777], [9.916, 9.65, 12.071], [9.697, 3.078, 6.708], [6.292, 10.203, 13.433], [5.053, 6.92, 11.581], [4.4, 5.619, 12.268], [2.15, 1.126, 6.177], [9.974, 0.565, 7.615], [9.91, 5.659, 6.584], [6.497, 2.114, 6.938], [2.848, 4.038, 10.052], [7.138, 0.727, 6.367], [8.818, 0.232, 11.522], [8.919, 4.444, 7.056], [8.658, 4.427, 8.675], [4.135, 9.626, 8.88], [7.322, 4.353, 9.575], [5.292, 8.87, 9.734], [1.642, 6.648, 13.426], [6.092, 4.233, 8.552], [1.726, 0.225, 11.715], [2.488, 2.455, 7.073], [8.942, 10.105, 8.433], [6.124, 3.7, 7.009], [1.508, 7.546, 6.294], [8.492, 1.073, 5.522], [7.217, 5.571, 10.613], [8.682, 0.182, 9.929], [9.518, 6.813, 10.556], [3.309, 4.565, 8.539], [6.03, 0.002, 5.421], [0.724, 1.404, 5.444], [1.412, 4.518, 10.662], [3.576, 2.734, 21.888], [5.327, 3.85, 22.169], [0.08, 5.26, 21.687], [5.32, 5.221, 23.638], [5.201, 6.49, 19.644], [0.082, 5.016, 16.184], [0.399, 6.054, 19.723], [7.079, 1.267, 23.279], [7.077, 0.011, 21.697], [2.317, 6.593, 19.368], [1.826, 10.471, 23.651], [5.373, 7.829, 18.179], [7.074, 7.984, 21.88], [1.332, 10.26, 17.607], [0.174, 7.89, 18.709], [6.979, 8.848, 17.513], [0.208, 0.898, 16.395], [3.68, 5.155, 19.58], [0.149, 10.012, 19.304], [4.019, 4.65, 16.051], [3.565, 5.261, 21.688], [7.492, 10.409, 16.272], [8.83, 3.849, 22.172], [8.823, 5.224, 23.639], [0.236, 4.823, 18.176], [5.434, 3.971, 20.01], [8.832, 10.472, 23.649], [5.327, 10.472, 23.652], [5.324, 9.102, 22.179], [7.133, 5.247, 19.634], [3.574, 0.01, 21.695], [5.688, 3.866, 16.378], [0.079, 2.734, 21.89], [3.57, 6.512, 23.273], [1.827, 3.852, 22.176], [1.476, 2.856, 18.538], [0.078, 0.012, 21.691], [0.073, 7.986, 21.883], [5.33, 2.414, 23.699], [1.819, 7.665, 23.702], [9.493, 6.73, 16.481], [5.243, 9.304, 19.982], [2.998, 1.642, 18.961], [3.578, 1.265, 23.279], [6.964, 9.29, 14.623], [3.667, 2.904, 14.964], [10.425, 1.524, 18.832], [1.83, 2.414, 23.706], [5.325, 7.662, 23.701], [8.827, 9.36, 19.858], [4.475, 6.577, 16.715], [7.072, 6.515, 23.268], [7.118, 6.384, 17.921], [7.07, 5.26, 21.683], [3.55, 10.285, 19.434], [8.825, 9.102, 22.175], [0.079, 1.263, 23.279], [9.205, 4.17, 15.239], [6.313, 1.087, 17.204], [8.679, 7.796, 18.182], [7.081, 2.735, 21.885], [8.82, 7.664, 23.7], [8.874, 1.144, 15.402], [1.901, 9.391, 20.094], [1.823, 9.102, 22.176], [3.572, 7.985, 21.889], [3.086, 4.246, 17.752], [3.982, 9.233, 17.776], [1.824, 5.222, 23.65], [8.828, 2.415, 23.706], [8.46, 3.828, 20.013], [0.073, 6.516, 23.273], [1.408, 6.244, 15.006], [2.22, 1.999, 13.882], [1.136, 0.595, 14.763], [5.198, 2.764, 13.264], [0.865, 2.874, 16.554], [7.147, 5.622, 15.104], [9.302, 9.777, 17.117], [9.253, 2.581, 14.141], [7.459, 1.406, 19.556], [1.815, 4.11, 20.105], [7.478, 3.094, 13.15], [2.046, 7.969, 16.949], [8.84, 6.511, 19.781], [0.509, 5.862, 12.638], [5.164, 1.978, 15.965], [9.439, 8.35, 14.347]]}, "structure_after_r2SCAN": {"cell_angstrom": [10.5, 10.5, 29.0], "elements": "O Si O O O Si Si Si Si O O Si O O O O Si O O O O O O Si O Si O O O O O Si O O O O Si O O Si O O Si O Si Si O O O Si Si Si Si O Si Si O Si O O O Si Si O O O O O O O O O O Hf O O O Hf Hf Hf O O O Hf O O O O Hf Hf Hf Hf O Hf Hf O O O O O Hf Hf O O O Hf Hf Hf O O O O O O O Hf O O O O O O O Hf O O Hf Hf Hf O O Hf O O O O Hf O O O O O O Hf O Mg O Mg O Ba O Mg Ba O O Ba O O Mg Ba", "tags": "1001110111111100000110001101011101111010101110000101000111010000011100012222111221212111111121221122212122212222111211122112121221112211221122121111111111111111", "positions_angstrom": [[5.315, 9.302, 12.382], [4.524, 10.298, 5.957], [1.972, 4.996, 6.503], [3.583, 0.136, 9.974], [4.112, 4.498, 10.985], [0.467, 4.478, 11.986], [3.104, 3.962, 7.074], [8.124, 6.759, 11.298], [5.759, 8.324, 11.132], [1.057, 8.49, 10.36], [8.232, 6.714, 12.874], [1.02, 9.321, 11.751], [2.593, 2.453, 10.13], [7.371, 2.979, 10.46], [4.598, 0.019, 7.595], [3.506, 0.895, 5.294], [0.924, 6.164, 6.968], [7.426, 4.479, 6.35], [9.435, 8.549, 8.667], [9.413, 4.202, 11.592], [7.358, 8.166, 10.936], [1.912, 10.171, 6.899], [0.801, 6.593, 8.538], [9.848, 1.529, 6.302], [1.435, 8.309, 13.03], [8.253, 3.082, 11.811], [3.828, 8.836, 5.733], [9.274, 1.763, 11.976], [4.62, 3.964, 6.406], [0.939, 3.346, 13.026], [3.754, 1.699, 12.367], [10.471, 7.6, 9.501], [3.237, 8.404, 8.252], [7.453, 0.102, 12.274], [4.958, 4.946, 13.437], [2.984, 6.303, 12.369], [2.998, 1.168, 11.058], [7.57, 10.186, 7.55], [5.838, 0.825, 14.312], [2.565, 8.672, 6.777], [9.934, 9.687, 12.002], [9.697, 3.078, 6.708], [6.337, 10.116, 13.361], [5.228, 6.87, 11.551], [4.396, 5.645, 12.104], [2.15, 1.126, 6.177], [9.974, 0.565, 7.615], [9.91, 5.659, 6.584], [6.497, 2.114, 6.938], [2.837, 4.054, 10.05], [7.138, 0.727, 6.367], [8.829, 0.271, 11.489], [8.919, 4.444, 7.056], [8.658, 4.427, 8.675], [4.135, 9.626, 8.88], [7.326, 4.342, 9.57], [5.291, 8.844, 9.69], [1.731, 6.67, 13.255], [6.092, 4.233, 8.552], [1.762, 0.24, 11.663], [2.488, 2.455, 7.073], [8.942, 10.105, 8.433], [6.124, 3.7, 7.009], [1.508, 7.546, 6.294], [8.492, 1.073, 5.522], [7.254, 5.574, 10.574], [8.709, 0.251, 9.895], [9.555, 6.799, 10.53], [3.309, 4.565, 8.539], [6.03, 0.002, 5.421], [0.724, 1.404, 5.444], [1.463, 4.694, 10.696], [3.974, 2.758, 21.5], [5.724, 3.875, 21.781], [0.478, 5.285, 21.299], [5.718, 5.246, 23.25], [5.579, 6.503, 19.375], [0.376, 5.01, 15.88], [0.695, 6.132, 19.37], [7.477, 1.292, 22.891], [7.475, 0.035, 21.309], [2.643, 6.617, 19.06], [2.223, 10.496, 23.263], [5.658, 7.839, 17.902], [7.472, 8.009, 21.492], [1.435, 10.218, 17.118], [0.499, 7.961, 18.38], [7.21, 8.876, 17.23], [0.148, 0.964, 16.231], [4.021, 5.183, 19.18], [0.558, 10.017, 18.976], [4.198, 4.75, 15.609], [3.963, 5.286, 21.3], [7.356, 10.58, 16.044], [9.228, 3.874, 21.784], [9.221, 5.248, 23.251], [0.571, 4.844, 17.874], [5.792, 3.978, 19.611], [9.23, 10.496, 23.261], [5.725, 10.496, 23.264], [5.722, 9.126, 21.791], [7.488, 5.273, 19.273], [3.972, 0.034, 21.307], [5.766, 3.819, 16.067], [0.477, 2.759, 21.502], [3.968, 6.537, 22.885], [2.225, 3.876, 21.788], [1.816, 2.932, 18.104], [0.476, 0.036, 21.303], [0.471, 8.01, 21.495], [5.728, 2.439, 23.311], [2.217, 7.689, 23.314], [9.866, 6.772, 16.212], [5.608, 9.3, 19.612], [3.423, 1.697, 18.224], [3.976, 1.289, 22.891], [7.094, 9.194, 14.469], [3.69, 2.839, 14.885], [10.796, 1.545, 18.451], [2.227, 2.438, 23.318], [5.723, 7.686, 23.313], [9.217, 9.412, 19.528], [4.719, 6.56, 16.529], [7.47, 6.539, 22.88], [7.433, 6.435, 17.583], [7.467, 5.285, 21.295], [4.054, 10.406, 19.036], [9.223, 9.127, 21.787], [0.477, 1.288, 22.891], [9.464, 4.222, 14.958], [6.126, 0.942, 17.3], [8.97, 7.896, 17.843], [7.479, 2.76, 21.497], [9.218, 7.689, 23.312], [8.726, 1.436, 15.489], [2.363, 9.536, 19.662], [2.221, 9.127, 21.788], [3.97, 8.009, 21.501], [3.282, 4.343, 17.357], [4.279, 9.246, 17.443], [2.221, 5.247, 23.262], [9.226, 2.439, 23.318], [8.864, 3.882, 19.627], [0.471, 6.541, 22.885], [1.992, 6.09, 14.816], [2.212, 2.062, 13.823], [0.741, 0.841, 14.403], [5.261, 2.609, 13.498], [1.041, 2.934, 16.203], [7.363, 5.524, 14.936], [9.342, 9.839, 16.741], [9.57, 2.511, 14.007], [7.949, 1.447, 19.198], [2.267, 4.033, 19.729], [7.412, 3.144, 13.156], [2.35, 7.984, 16.626], [9.158, 6.583, 19.433], [0.336, 5.933, 12.797], [4.759, 2.039, 16.481], [9.514, 8.429, 14.272]]}, "run_times": ["melt and quench of 2 cells with the learned potential PET-MAD, 64 runs (160 atoms): 2,010 to 4,848 s each on 4 vCPUs (AMD EPYC, Intel Xeon).", "r²SCAN relaxation, 128 runs (160 atoms): 110 to 1,041 s each on 16 vCPUs (AMD EPYC, Intel Xeon).", "HSE06 single point, 4 runs (160 atoms): 398 to 559 s each on 16 vCPUs (AMD EPYC)."]}